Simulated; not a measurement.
{"formula": "Ca8N5", "space_group": "F-43m", "property": "plasma frequency and Fermi velocity", "method": {"name": "r²SCAN", "program": "The DFT code and BoltzTraP2 26.3.1", "known_error": "In our tests on 28 metals, its plasma frequencies missed the measured ones by 13% in the median and were mostly too high, most of all in the magnets Fe and FeSn, at 1.7 and 2.6 times the measured."}, "notes": ["These are the figures of the magnetic order that is given, and can change much with that order.", "The remaining notes are on the crystal's structure and ground state.", "r²SCAN can give a metal moments that are too large, or that the real one lacks, and can choose the wrong order."], "caution": "Some of these results are doubtful; see the notes after them.", "structure": {"cell": {"a": 10.195}, "sites": [["Ca", "16e", 0.1349, 0.1349, 0.1349], ["Ca", "16e", 0.6093, 0.6093, 0.6093], ["N", "4a", 0, 0, 0], ["N", "16e", 0.3776, 0.3776, 0.3776]], "relaxed_in": "r²SCAN", "starting_structure": "a calculated one from the Alexandria database"}, "values": {"plasma_frequency_eV": null, "rms_fermi_velocity_1e5_m_per_s": null, "resistivity_times_mean_free_path_1e-16_ohm_m2": null, "spin_polarisation_of_current_percent": null}, "ground_state": {"method": "r²SCAN", "program": "dft", "energy_above_hull_meV_per_atom": 44, "magnetic_order": "ferromagnetic", "kind_of_order_is_decided_in_this_method": false}, "notes_on_the_results": {"notes": ["BoltzTraP2 interpolated the bands from 84 irreducible k-points. The sums over the Fermi surface are at 300 K, without spin–orbit coupling. The plasma frequency is Drude's, unscreened. All electrons are taken to have one mean free path λ, which isn't calculated. Correlations that make electrons heavier are left out. The figures below failed a check, so they are only a guide, and aren't given as values.", "The plasma frequency is 0.20 eV in all directions. The root-mean-square velocity is 1.79 × 10⁵ m/s.", "The resistivity times λ is 3200 × 10⁻¹⁶ Ω m² in all directions. A product of over 999 isn't given as a value, since it is only rough, and the k-mesh's noise can make it far too low.", "The mean plasma frequency is 0.04 eV for the majority spin and 0.20 eV for the minority spin, which add in squares. In these sums the two spins have 0.01 and 0.00 states per eV and atom. With one relaxation time, the current's spin polarisation is 92%, in favour of the minority spin.", "With under 0.02 states per eV and atom at the Fermi level the sums are unsure, since the k-meshes may miss or misjudge such small pockets of carriers. The valence and conduction bands overlap by next to nothing, if at all, so the number of carriers depends strongly on the temperature.", "The remaining notes are on the crystal's structure and ground state.", "The magnetic order is undecided, since a rougher run with opposed spins, which are slight within the atomic spheres, ended near or below parallel spins and wasn't followed up.", "The ground state's bands, in r²SCAN, touch or overlap only slightly, and that functional can close a real gap."]}, "run_times": {"this_property": ["r²SCAN single point with band energies, 3 runs (13 atoms, 7×7×7 k-mesh, spin-polarised): from 36 s (bands at 35 k-points) to 9.7 min (bands at 320 k-points) on 4 vCPUs, summing to 12 min.", "r²SCAN single point with band energies, 2 runs (13 atoms, 7×7×7 k-mesh, spin-polarised): 3 s (bands at 84 k-points) and 5 s (bands at 320 k-points) on one H100 GPU.", "BoltzTraP2, band interpolation and Boltzmann transport, 3 runs (13 atoms, 2 bands): from 2 s (20 irreducible k-points) to 2 s (84 irreducible k-points) on 4 vCPUs (AMD EPYC), summing to 6 s.", "Together these used 50 vCPU-minutes and 8 s of an H100."]}}